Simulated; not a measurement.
{"reaction": "Sb(OiPr)3 → Sb(OH)(OiPr)2 + propene", "what": "Loss of an alkene from OiPr in triisopropoxoantimony, in the gas", "ligands": {"OiPr": "isopropoxo", "OH": "hydroxo"}, "about": "Each species is calculated as one uncharged molecule in vacuum, in its lowest form found, whatever its form in a real solid, liquid or vapour. Molecules are chosen to fill series, and some have never been made.", "series": ["Loss of an alkene from OiPr in M(OiPr)3, in the gas", "Loss of an alkene from X in SbX3, in the gas"], "method": {"program": "The DFT code, in Gaussian basis sets, with all electrons and scalar relativity (X2C).", "structures": "Shapes, conformers and spins were searched with the learned potential OrbMol-v2. The lowest few of each spin were then relaxed in PBE0-D3(BJ), which also gave the harmonic vibrations. That used x2c-TZVPPall on C and H, and the energies' basis on other atoms.", "energies": "Single points on those structures, each with a search for lower electronic states, in x2c-TZVPPall (quadruple zeta from K on) with added diffuse functions, and with no counterpoise correction. Open shells are unrestricted, and so is a singlet where that lowers it. Each species has the spin that is lowest in ωB97M-V, which is the main method. ωB97M(2) is a double hybrid.", "CCSD(T)": "On restricted Hartree–Fock orbitals, in x2c-TZVPPall, plus MP2's change on going to x2c-QZVPPall with added diffuse functions. Hf to Hg instead have cc-pwCVTZ-PP and cc-pwCVQZ-PP, with core potentials. The valence is correlated, with any shells just under it, and the rest is frozen. It isn't extrapolated to a complete basis.", "thermal_terms": "An ideal gas at 1 bar, of rigid rotors with PBE0-D3(BJ)'s unscaled harmonic vibrations. The entropy of modes under about 100 cm⁻¹ is damped by Grimme's formula. Only one conformer counts, so entropies and free energies of floppy molecules are rough. All the methods share these terms, and the spin–orbit shift.", "charges_and_bond_orders": "Intrinsic charges and spin populations come from the DFT code's own form of intrinsic atomic orbitals, and bond orders are Wiberg–Mayer indices in similar orbitals.", "spin_orbit_coupling": "Its shift is that of self-consistent two-component PBE0, in a triple-zeta basis with spin–orbit core potentials on heavy atoms. A light degenerate radical has its first-order lowering instead, and a free F, Cl or Br atom has its hydride's shift plus that lowering (an atom's from the DFT code's built-in PBE atom)."}, "check_against_measurements": "This kind of step is unchecked, as the check had no such case. On 16 measured enthalpies of reductive elimination (of H2, CH4, SiH4 or a halogen, mostly from groups 13 and 14), ωB97M-V is off by a mean of 11 kJ/mol (3.7%), and passes the marks that were set beforehand.", "check_of_the_search": "Of 139 random reactions that were searched again, with 2.5 times the effort and other random starts, 0 of 263 species and 2 of 32 saddles came out over 4 kJ/mol lower. The largest fall in a barrier was 41 kJ/mol (13%). The reaction enthalpies moved by a mean of 0.1 kJ/mol (0.04%). That leaves out 1 whose repeat hadn't ended.", "products_less_reactants": {"enthalpy_at_298_K_kJ_per_mol": {"ωB97M-V": 59.4, "PBE0-D3(BJ)": 66.7, "r²SCAN-D4": 61.2, "ωB97M(2)": 62.0, "CCSD(T)": 58.6}, "agreement": "The 5 values agree on its sign. They span 8 kJ/mol, or 14% of ωB97M-V's.", "its_parts_kJ_per_mol": {"ωB97M-V electronic energy": 70.3, "spin–orbit shift": 0.0, "PBE0-D3(BJ) zero-point energy": -12.9, "heating to 298 K": 2.0}, "PBE0-D3(BJ)_entropy_at_298_K_J_per_mol_K": 187, "ωB97M-V_Gibbs_energy_at_1_bar_kJ_per_mol": {"298 K": 4, "500 K": -37, "700 K": -77}, "D3(BJ)_dispersion's_part_of_PBE0's_value_kJ_per_mol": 16.9}, "barrier": {"path": "One step, in the reactant's spin, in which a hydrogen moves from the alkyl group's second carbon to the ligand's donor atom, whose bond to that group breaks. No other mechanism was searched, and one may be faster.", "search": "It's the lowest found in 48 tries with the learned potential OrbMol-v2, refined in PBE0-D3(BJ). Only the potential's own saddle, which lies close by, was followed downhill to both sides.", "check_against_measurements": "This kind of step is unchecked, as the check had no such case. A check on 9 measured activation energies (of β-hydride elimination from alkyls of B, Al and Ga, and of the decay of SiH4, Si2H6 and GeH4) missed its marks, as only 5 gave a saddle in PBE0. With ωB97M-V added for such saddles, 9 of the same cases give one, and ωB97M-V is off by a mean of 10 kJ/mol (6.3%), and most on Si2H6, whose saddle lies under its products. Its changes between like molecules are 83% off, and too few are clear for a verdict.", "from_the_separate_reactants_to_the_saddle_without_tunnelling": {"enthalpy_at_298_K_kJ_per_mol": {"ωB97M-V": 243.0, "PBE0-D3(BJ)": 236.1, "r²SCAN-D4": 219.6, "ωB97M(2)": 242.1, "CCSD(T)": 246.3}, "agreement": "The 5 values agree on its sign. They span 27 kJ/mol, or 11% of ωB97M-V's.", "its_parts_kJ_per_mol": {"ωB97M-V electronic energy": 263.5, "spin–orbit shift": -0.1, "PBE0-D3(BJ) zero-point energy": -20.9, "heating to 298 K": 0.5}, "PBE0-D3(BJ)_entropy_at_298_K_J_per_mol_K": 3, "ωB97M-V_Gibbs_energy_at_1_bar_kJ_per_mol": {"298 K": 242, "500 K": 241, "700 K": 240}, "D3(BJ)_dispersion's_part_of_PBE0's_value_kJ_per_mol": -0.6}, "saddle_in_PBE0-D3(BJ)": {"imaginary_wavenumber_cm⁻¹": 1672, "breaking": [{"bond": "C–H", "length_Å": 1.3, "order": 0.46}, {"bond": "O–C", "length_Å": 2.071, "order": 0.33}], "forming": [{"bond": "O–H", "length_Å": 1.358, "order": 0.3}], "moving_hydrogen's_intrinsic_charge_e": 0.33, "centre's_intrinsic_charge_e": 1.4, "atoms_Å": "Sb 0.000 0.000 0.000; C 1.710 -3.613 1.254; C 1.081 -2.270 1.562; C 1.650 -1.654 2.827; O 1.305 -1.423 0.450; H 1.283 -4.035 0.344; H 2.786 -3.494 1.105; H 1.551 -4.319 2.072; H 0.000 -2.425 1.702; H 2.723 -1.488 2.709; H 1.178 -0.692 3.039; H 1.491 -2.306 3.689; C 1.815 -0.774 -3.665; C 2.503 -0.750 -2.442; C 3.628 0.164 -2.165; O 0.956 0.354 -1.620; H 1.005 -0.111 -2.895; H 2.169 -0.135 -4.466; H 1.305 -1.685 -3.954; H 2.340 -1.548 -1.726; H 3.733 0.367 -1.103; H 4.542 -0.336 -2.513; H 3.526 1.098 -2.717; C -1.812 -1.814 -2.932; C -1.156 -2.207 -1.622; C -1.683 -3.526 -1.095; O -1.403 -1.202 -0.654; H -1.637 -2.570 -3.701; H -2.889 -1.707 -2.790; H -1.417 -0.861 -3.286; H -0.074 -2.310 -1.784; H -2.757 -3.453 -0.910; H -1.192 -3.787 -0.156; H -1.509 -4.332 -1.812"}}, "rates": {"method": "Transition-state theory for this one path, with no tunnelling or recrossing. It's capped where the step or its reverse would outrun the collisions of hard spheres 5 Å across. It's the forward rate alone, in the high-pressure limit, so a small molecule at a reactor's pressure can be far slower, and a surface far faster. The rates aren't checked against measurements, and an error of 10 kJ/mol changes one 8-fold at 300 °C. The methods share their entropies, whose error can be tenfold too, and isn't in the spread.", "200 °C": {"log10_of_the_rate_per_s": {"ωB97M-V": -13.6, "PBE0-D3(BJ)": -12.9, "r²SCAN-D4": -11.1, "ωB97M(2)": -13.5, "CCSD(T)": -14.0}, "spread_across_methods_in_powers_of_ten": 2.9, "in_ωB97M-V": {"set_by": "the saddle", "ΔH_kJ_per_mol": 244, "log10_of_the_prefactor_of_exp(−ΔH/RT)_per_s": 13.3}}, "300 °C": {"log10_of_the_rate_per_s": {"ωB97M-V": -8.9, "PBE0-D3(BJ)": -8.2, "r²SCAN-D4": -6.7, "ωB97M(2)": -8.8, "CCSD(T)": -9.2}, "spread_across_methods_in_powers_of_ten": 2.4, "in_ωB97M-V": {"set_by": "the saddle", "ΔH_kJ_per_mol": 244, "log10_of_the_prefactor_of_exp(−ΔH/RT)_per_s": 13.4}}, "400 °C": {"log10_of_the_rate_per_s": {"ωB97M-V": -5.5, "PBE0-D3(BJ)": -5.0, "r²SCAN-D4": -3.7, "ωB97M(2)": -5.4, "CCSD(T)": -5.7}, "spread_across_methods_in_powers_of_ten": 2.1, "in_ωB97M-V": {"set_by": "the saddle", "ΔH_kJ_per_mol": 244, "log10_of_the_prefactor_of_exp(−ΔH/RT)_per_s": 13.5}}}, "species": [{"species": "Sb(OiPr)3", "name": "triisopropoxoantimony", "formula": "C9H21O3Sb", "spin": "singlet", "starts_relaxed": {"by the learned potential": 52, "by DFT, until clearly higher": 2}, "in_PBE0-D3(BJ)": {"bonds_to_the_centre": [{"ligand": "OiPr", "count": 1, "distances_Å": {"Sb–O": 1.959}, "bond_order": 0.72, "relaxed_force_constant_N_per_m": 301, "ligand's_intrinsic_charge_e": -0.49}, {"ligand": "OiPr", "count": 2, "distances_Å": {"Sb–O": 1.939}, "bond_order": 0.77, "relaxed_force_constant_N_per_m": 319, "ligand's_intrinsic_charge_e": -0.47}], "angles_degrees": {"O–Sb–O": [93, 96, 101]}, "centre's_charge_e": {"intrinsic": 1.44, "Bader": 1.91}, "dipole_moment_D": 1.36, "highest_filled_level_eV": -7.31, "orbital_gap_eV": 6.68, "zero_point_energy_kJ_per_mol": 772.2, "entropy_at_298_K_J_per_mol_K": 579, "strongest_harmonic_infrared_bands_[cm⁻¹,km/mol]": [[620, 134], [994, 290], [1146, 145], [1160, 121], [3131, 190]], "atoms_Å": "Sb 0.000 0.000 0.000; C 1.611 -3.629 1.200; C 1.011 -2.289 1.572; C 1.572 -1.752 2.874; O 1.286 -1.387 0.510; H 1.186 -3.991 0.263; H 2.691 -3.531 1.072; H 1.418 -4.371 1.978; H -0.076 -2.417 1.679; H 2.651 -1.609 2.785; H 1.121 -0.790 3.127; H 1.380 -2.443 3.697; C 1.690 -0.516 -3.798; C 1.884 -0.523 -2.297; C 3.231 0.037 -1.888; O 0.842 0.266 -1.726; H 0.720 -0.935 -4.065; H 1.740 0.506 -4.180; H 2.468 -1.107 -4.287; H 1.812 -1.551 -1.927; H 3.347 -0.006 -0.804; H 4.042 -0.539 -2.339; H 3.321 1.076 -2.212; C -1.958 -1.892 -2.718; C -1.307 -2.281 -1.406; C -1.933 -3.521 -0.802; O -1.449 -1.211 -0.478; H -1.852 -2.689 -3.457; H -3.023 -1.702 -2.563; H -1.502 -0.985 -3.115; H -0.242 -2.480 -1.582; H -2.991 -3.343 -0.597; H -1.442 -3.785 0.135; H -1.850 -4.368 -1.486"}}, {"species": "Sb(OH)(OiPr)2", "name": "hydroxodiisopropoxoantimony", "formula": "C6H15O3Sb", "spin": "singlet", "starts_relaxed": {"by the learned potential": 48, "by DFT, until clearly higher": 3}, "in_PBE0-D3(BJ)": {"bonds_to_the_centre": [{"ligand": "OH", "count": 1, "distances_Å": {"Sb–O": 1.945}, "bond_order": 0.78, "relaxed_force_constant_N_per_m": 332, "ligand's_intrinsic_charge_e": -0.49}, {"ligand": "OiPr", "count": 1, "distances_Å": {"Sb–O": 1.945}, "bond_order": 0.77, "relaxed_force_constant_N_per_m": 315, "ligand's_intrinsic_charge_e": -0.48}, {"ligand": "OiPr", "count": 1, "distances_Å": {"Sb–O": 1.96}, "bond_order": 0.72, "relaxed_force_constant_N_per_m": 307, "ligand's_intrinsic_charge_e": -0.49}], "angles_degrees": {"O–Sb–O": [89, 96, 101]}, "centre's_charge_e": {"intrinsic": 1.46, "Bader": 1.91}, "dipole_moment_D": 1.84, "highest_filled_level_eV": -7.59, "orbital_gap_eV": 6.79, "zero_point_energy_kJ_per_mol": 550.0, "entropy_at_298_K_J_per_mol_K": 501, "strongest_harmonic_infrared_bands_[cm⁻¹,km/mol]": [[624, 167], [992, 132], [1143, 96], [1157, 115], [3132, 132]], "atoms_Å": "Sb 0.000 0.000 0.000; O 1.248 -0.934 -1.163; H 1.753 -0.295 -1.676; C -1.535 -0.620 -3.445; C -1.348 0.606 -2.575; C -2.348 1.698 -2.891; O -1.506 0.242 -1.207; H -1.427 -0.364 -4.502; H -0.796 -1.380 -3.194; H -2.532 -1.039 -3.290; H -0.337 1.004 -2.736; H -3.364 1.336 -2.721; H -2.261 2.011 -3.934; H -2.184 2.569 -2.255; C 0.736 3.912 -1.227; C 0.307 2.940 -0.148; C 0.712 3.405 1.237; O 0.903 1.683 -0.439; H 0.296 4.897 -1.059; H 0.425 3.556 -2.209; H 1.824 4.014 -1.226; H -0.788 2.848 -0.187; H 1.798 3.495 1.298; H 0.268 4.376 1.468; H 0.386 2.695 2.001"}}, {"species": "propene", "name": "propene", "formula": "C3H6", "smiles": "C=CC", "spin": "singlet"}], "run_times": ["search over shapes, conformers and spins, with the learned potential OrbMol-v2, 3 runs (9 to 34 atoms): 18 to 417 s each on 4 vCPUs (AMD EPYC).", "PBE0-D3(BJ) relaxations and vibrations, in the DFT code, 2 runs (25 to 34 atoms): 404 to 405 s each on 16 vCPUs (AMD EPYC).", "single points in four functionals, with PBE0's charges and bond orders, in the DFT code, 3 runs (25 to 34 atoms): 150 to 247 s each on 16 vCPUs (AMD EPYC).", "PBE0-D3(BJ) relaxations and vibrations, in the DFT code (9 atoms): 12 s on 4 vCPUs (AMD EPYC).", "single points in four functionals, with PBE0's charges and bond orders, in the DFT code (9 atoms): 27 s on 4 vCPUs (AMD EPYC).", "PBE0 single points without and with spin–orbit coupling, in the DFT code, 2 runs (34 atoms): 36 to 38 s each on 16 vCPUs (AMD EPYC).", "CCSD(T) in a triple-zeta basis, and MP2 in a quadruple-zeta one, in the DFT code, 2 runs (34 atoms): 58 s each on one H200.", "PBE0 single points without and with spin–orbit coupling, in the DFT code (25 atoms): 22 s on 8 vCPUs (AMD EPYC).", "CCSD(T) in a triple-zeta basis, and MP2 in a quadruple-zeta one, in the DFT code (25 atoms): 31 s on one H100.", "PBE0 single points without and with spin–orbit coupling, in the DFT code (9 atoms): 4 s on 4 vCPUs (AMD EPYC).", "CCSD(T) in a triple-zeta basis, and MP2 in a quadruple-zeta one, in the DFT code (9 atoms): 7 s on 8 vCPUs (AMD EPYC).", "search for the saddle point, with the learned potential OrbMol-v2 (34 atoms): 1,631 s on 4 vCPUs (AMD EPYC).", "PBE0-D3(BJ) saddle search and vibrations, in the DFT code (34 atoms): 350 s on 16 vCPUs (AMD EPYC)."]}